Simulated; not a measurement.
{"formula": "Y4RuAu", "space_group": "C2/c", "property": "electric field gradients and quadrupole couplings", "method": {"name": "r²SCAN", "program": "dft", "known_error": "These runs use's own PAW data, which differ from the ground state's."}, "notes": ["The gradients are for atoms at rest. Vzz is the tensor's principal value of largest size. A coupling is the size of eQVzz/h, for the isotope's tabulated quadrupole moment Q (Stone, IAEA, INDC(NDS)-0833, 2021). A site's number counts its element's sites in the structure's order.", "Spin–orbit coupling is left out, which can move the gradients at and beside Au. In our tests it moved some heavy elements' by next to nothing, and Bi's in Bi₂Se₃ by over half."], "caution": "Some of these results are doubtful; see the notes after them.", "structure": {"cell": {"a": 8.384, "b": 12.258, "c": 6.303, "beta": 104.35}, "sites": [["Y", "8f", 0.101, 0.1712, 0.0328], ["Y", "8f", 0.1999, 0.4224, 0.4285], ["Ru", "4e", 0, 0.0022, 0.25], ["Au", "4e", 0, 0.6293, 0.25]], "relaxed_in": "r²SCAN", "starting_structure": "a calculated one from the Alexandria database"}, "values": {"sites": {"Y1": {"Vzz_1e21_V_per_m2": -5.64, "asymmetry": 0.93}, "Y2": {"Vzz_1e21_V_per_m2": -4.61, "asymmetry": 0.36}, "Ru": {"Vzz_1e21_V_per_m2": 14.7, "asymmetry": 0.5, "isotope": "101Ru", "quadrupole_coupling_size_MHz": 164, "highest_NQR_line_MHz": 47.1}, "Au": {"Vzz_1e21_V_per_m2": 14.8, "asymmetry": 0.9, "Vzz_axis": "at 20° to its shortest bond (to Y)", "isotope": "197Au", "quadrupole_coupling_size_MHz": 195, "highest_NQR_line_MHz": 110}}}, "ground_state": {"method": "r²SCAN", "program": "dft", "energy_above_hull_meV_per_atom": 18, "magnetic_order": "none"}, "notes_on_the_results": {"notes": ["By Löwdin's projections in the DFT code, Au's d orbitals hold 9.56 electrons, and dxy + dx²−y² − (dxz + dyz)/2 − dz² is 0.00, with z along the axis of Vzz. These counts move charge from anions to cations, so they compare only between sites with like neighbours, and to about 0.03 electron. A positive imbalance makes Vzz more positive, but uneven p orbitals, which aren't counted, often outweigh it.", "The gradient at Au is less sure than the known error says. Those of linear gold(I) were 11 to 38% too small, and those of square-planar gold(III) up to 1.9 mm/s off, most of all where the measured one is near zero.", "At Y1, Y2 and Ru, a coarser mesh of k-points may change the gradient by up to a quarter, or by 0.04 × 10²¹ V/m² where it is small.", "Where the asymmetry is near 1, Vzz's sign and axis say little."]}, "run_times": {"this_property": ["r²SCAN single point with electric field gradients (12 atoms, 640 k-points): 56 s on 16 vCPUs (Intel Xeon).", "r²SCAN single point with electric field gradients on a coarser k-mesh as a check (12 atoms, 288 k-points): 1.8 min on 4 vCPUs (Intel Xeon).", "r²SCAN single point (12 atoms, 288 k-points): 27 s on 16 vCPUs (Intel Xeon).", "Together these used 29 vCPU-minutes."]}}